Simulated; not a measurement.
{"formula": "Ba8Zr3Sb4O24", "space_group": "I4/mmm", "property": "lattice thermal conductivity", "of": {"temperature_K": 600}, "method": {"name": "the phonons' Boltzmann equation with three-phonon, four-phonon and isotope scattering, and wave-like tunnelling between branches, on forces from r²SCAN", "program": "The DFT code, phono3py 4.13 and FourPhonon 1.3, with our own scripts for the force constants", "known_error": "In our test of r²SCAN near 300 K on 7 crystals with such strongly damped phonons, it was typically a factor of 1.4 from the measured value, and mostly too low."}, "notes": ["The crystal is taken as perfectly ordered, and any mixing of its elements on one kind of site, as in a solid solution, would usually lower the conductivity, and greatly if their masses differ widely.", "The conductivity is a mean over directions, for the perfect lattice as it is at 0 K, whether or not that survives to this temperature.", "The force constants were fitted to the forces in 38 randomly displaced supercells, with Born charges found by perturbation theory with r²SCAN.", "The strongest bonds set the cubic forces' share, which says little of a loosely held atom.", "The carriers' medians are weighted by the heat that each mode carries, and that of the free path needn't be the product of the other two. These medians follow whichever modes still carry the heat, so more scattering can raise them.", "Branches are counted from the lowest at each wavevector.", "The phonons' mesh has 150 wavevectors, and a listed mode's share of the heat is that of all its equivalent wavevectors together. The modes nearest Γ also stand for the longer waves that the mesh misses, so their shares, and those of the lowest frequencies, depend on the mesh.", "Tunnelling between branches is in the conductivity, and is left out of the shares of the heat and of the medians.", "An element's sites are numbered in the order in which the structure lists them.", "Wavevectors q are in the reciprocal axes of the conventional cell.", "The values leave out spin–orbit coupling.", "The remaining notes are on the crystal's structure and ground state.", "The gap in r²SCAN is typically 20 to 30% too narrow, by our tests."], "caution": "Some of these results are doubtful; see the notes after them.", "values": {"conductivity_W_per_m_K": 2.3, "conductivity_by_axis_W_per_m_K": {"a": 2.3, "b": 2.3, "c": 2.1}, "isotopically_pure_conductivity_W_per_m_K": 2.3, "conductivity_in_100_nm_grains_W_per_m_K": 1.9, "conductivity_by_axis_within_one_100_nm_grain_W_per_m_K": {"a": 2.0, "b": 2.0, "c": 1.7}, "frequency_below_which_heat_is_carried_in_100_nm_grains_cm-1": {"50%": 61, "90%": 245}, "percent_of_heat_by_the_lowest_three_branches_in_100_nm_grains": 58, "lattice_thermal_diffusivity_mm2_per_s": 0.85, "isochoric_heat_capacity_MJ_per_m3_K": 2.66, "heat_carriers": {"median_free_path_nm": 23, "median_speed_km_per_s": 3.1, "median_lifetime_ps": 6.1, "percent_of_heat_capacity_that_carries_half_the_heat": 0.36}, "frequency_below_which_heat_is_carried_cm-1": {"50%": 52, "90%": 205}, "percent_of_heat_by_frequency_cm-1": {"0 to 50": 47, "50 to 100": 25, "100 to 150": 11, "150 to 200": 7, "200 to 250": 3, "250 to 300": 2, "300 to 350": 2, "over 350": 3}, "percent_of_heat_by_branch": {"1": 22, "2": 24, "3": 22, "4": 0, "5": 0, "6": 0, "7 to 117": 32}, "modes_that_carry_the_most_heat": [{"branch": 3, "at": "q = (1/5, 0, 0)", "equivalent_wavevectors": 4, "frequency_cm-1": 49, "speed_km_per_s": 5.5, "lifetime_ps": 9.9, "percent_of_heat": 7.6}, {"branch": 3, "at": "q = (1/5, 0, 1/3)", "equivalent_wavevectors": 8, "frequency_cm-1": 61, "speed_km_per_s": 5.0, "lifetime_ps": 6.2, "percent_of_heat": 6.1}, {"branch": 3, "at": "q = (0, 0, 1/3)", "equivalent_wavevectors": 2, "frequency_cm-1": 40, "speed_km_per_s": 5.8, "lifetime_ps": 18, "percent_of_heat": 5.9}, {"branch": 2, "at": "q = (1/5, 0, 0)", "equivalent_wavevectors": 4, "frequency_cm-1": 28, "speed_km_per_s": 3.3, "lifetime_ps": 20, "percent_of_heat": 5.6}, {"branch": 1, "at": "q = (1/5, 0, 0)", "equivalent_wavevectors": 4, "frequency_cm-1": 28, "speed_km_per_s": 3.3, "lifetime_ps": 19, "percent_of_heat": 5.4}, {"branch": 2, "at": "q = (1/5, 0, 1/3)", "equivalent_wavevectors": 8, "frequency_cm-1": 36, "speed_km_per_s": 3.1, "lifetime_ps": 11, "percent_of_heat": 4.3}, {"branch": 1, "at": "q = (1/5, 0, 1/3)", "equivalent_wavevectors": 8, "frequency_cm-1": 36, "speed_km_per_s": 3.1, "lifetime_ps": 10, "percent_of_heat": 4.1}, {"branch": 1, "at": "q = (0, 0, 1/3)", "equivalent_wavevectors": 2, "frequency_cm-1": 23, "speed_km_per_s": 3.4, "lifetime_ps": 24, "percent_of_heat": 2.7}], "heat_capacity_weighted_anharmonic_linewidth_percent_of_frequency": 4.3, "cubic_forces_at_classical_thermal_displacements_percent_of_harmonic": 21, "four_phonon_percent_of_heat_carrying_phonons_scattering": 12, "tunnelling_percent_of_conductivity": 32}, "structure": {"cell": {"a": 8.278, "c": 16.678}, "sites": [["Ba", "16m", 0.2332, 0.2332, 0.3819], ["Zr", "2a", 0, 0, 0], ["Zr", "4d", 0, 0.5, 0.25], ["Sb", "4c", 0, 0.5, 0], ["Sb", "4e", 0, 0, 0.2426], ["O", "4e", 0, 0, 0.1251], ["O", "4e", 0, 0, 0.3576], ["O", "8g", 0, 0.5, 0.1237], ["O", "8i", 0.2528, 0, 0], ["O", "8j", 0.2295, 0.5, 0], ["O", "16n", 0, 0.2458, 0.2438]], "relaxed_in": "r²SCAN", "starting_structure": "a calculated one from the Materials Project"}, "ground_state": {"method": "r²SCAN", "program": "dft", "energy_above_hull_meV_per_atom": 0, "magnetic_order": "none"}, "notes_on_the_results": {"notes": ["The conductivity would be 11% higher without four-phonon scattering, and unchanged in the relaxation-time approximation.", "Our own correction for the longest sound waves, which phono3py's mesh samples poorly, gives 13% of the conductivity.", "The grains' walls are taken to scatter every phonon. The conductivity in grains includes 0.72 W/(m K) of tunnelling, which was calculated again with the walls' scattering added to the modes' widths. The values by axis within one grain include tunnelling.", "Tunnelling isn't calculated again for the mean values without four-phonon scattering and with one isotope of each element, but is held at 0.72 W/(m K).", "By the fitted force constants, the lowest optical mode at Γ is 71 cm⁻¹, with 100% of its kinetic energy on Ba; and the lowest mode of the waves that double the cell, at the zone-boundary point q = (0, 0, 1), is 59 cm⁻¹, moving the atoms mostly perpendicular to c, with 68% of its kinetic energy on Ba and 14% on Sb (14% on Sb2). A mode can be low because its atoms are heavy, so these shares needn't show which atom is held most loosely.", "At 600 K its phonons are strongly damped. Heat then also shifts their frequencies, which is left out, and can change the value by a third or more.", "A separate calculation of its harmonic spectrum, by frozen waves, found no imaginary mode at its own wavevectors."]}, "run_times": {"this_property": ["Drawing of randomly displaced supercells: 2 s on 4 vCPUs (AMD EPYC).", "r²SCAN single point, 42 runs: from 11 s (156 atoms, 1 k-point) to 71 s (195 atoms, 4 k-points) on 16 vCPUs (AMD EPYC), summing to 19 min.", "r²SCAN DFPT permittivity and Born charges with their ground state (39 atoms, 16 k-points, further k-points of its own for the field's response): 24 s on 16 vCPUs (AMD EPYC).", "phono3py and FourPhonon, phonon Boltzmann transport with three-phonon scattering and randomly sampled four-phonon processes, after a fit of force constants to given forces (39 atoms, 150 three-phonon q-points): 6.1 min on 16 vCPUs (AMD EPYC).", "Together these used 6.9 vCPU-hours."]}}